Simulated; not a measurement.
{"formula": "TiRuPt", "space_group": "Cm", "property": "electric field gradients and quadrupole couplings", "method": {"name": "r²SCAN", "program": "dft", "known_error": "These runs use's own PAW data, which differ from the ground state's."}, "notes": ["The gradients are for atoms at rest. Vzz is the tensor's principal value of largest size. A coupling is the size of eQVzz/h, for the isotope's tabulated quadrupole moment Q (Stone, IAEA, INDC(NDS)-0833, 2021). A site's number counts its element's sites in the structure's order.", "Spin–orbit coupling is left out, which can move the gradients at and beside Pt. In our tests it moved some heavy elements' by next to nothing, and Bi's in Bi₂Se₃ by over half."], "values": {"sites": {"Ti1": {"Vzz_1e21_V_per_m2": 0.82, "asymmetry": 0.09, "isotope": "49Ti", "quadrupole_coupling_size_MHz": 4.87, "highest_NQR_line_MHz": 1.04}, "Ti2": {"Vzz_1e21_V_per_m2": 1.45, "asymmetry": 0.05, "isotope": "49Ti", "quadrupole_coupling_size_MHz": 8.65, "highest_NQR_line_MHz": 1.85}, "Ru1": {"Vzz_1e21_V_per_m2": 3.72, "asymmetry": 0.67, "isotope": "101Ru", "quadrupole_coupling_size_MHz": 41.4, "highest_NQR_line_MHz": 11.6}, "Ru2": {"Vzz_1e21_V_per_m2": -6.23, "asymmetry": 0.58, "isotope": "101Ru", "quadrupole_coupling_size_MHz": 69.3, "highest_NQR_line_MHz": 19.7}, "Pt1": {"Vzz_1e21_V_per_m2": 11.8, "asymmetry": 0.49, "Vzz_axis": "at 49° to its shortest bond (to Ti)"}, "Pt2": {"Vzz_1e21_V_per_m2": 7.26, "asymmetry": 0.17, "Vzz_axis": "at 17° to its shortest bond (to Ti)"}}}, "structure": {"cell": {"a": 8.67, "b": 3.9, "c": 5.427, "beta": 106.55}, "sites": [["Ti", "2a", 0, 0, 0], ["Ti", "2a", 0.2977, 0, 0.6123], ["Ru", "2a", 0.3244, 0, 0.1322], ["Ru", "2a", 0.6457, 0, 0.2971], ["Pt", "2a", 0.6534, 0, 0.8039], ["Pt", "2a", 0.9742, 0, 0.4811]], "relaxed_in": "r²SCAN", "starting_structure": "a calculated one from the Alexandria database"}, "ground_state": {"method": "r²SCAN", "program": "dft", "energy_above_hull_meV_per_atom": 66, "magnetic_order": "none"}, "notes_on_the_results": {"notes": ["By Löwdin's projections in the DFT code, Pt1's d orbitals hold 8.87 electrons, and dxy + dx²−y² − (dxz + dyz)/2 − dz² is −0.06, with z along the axis of Vzz; Pt2's d orbitals hold 8.86 electrons, and dxy + dx²−y² − (dxz + dyz)/2 − dz² is 0.00, with z along the axis of Vzz. These counts move charge from anions to cations, so they compare only between sites with like neighbours, and to about 0.03 electron. A positive imbalance makes Vzz more positive, but uneven p orbitals, which aren't counted, often outweigh it.", "The gradient at Pt1 and Pt2 is what is left of large parts that cancel.", "At Ti1, Ti2, Ru1 and Ru2, a coarser mesh of k-points may change the gradient by up to a quarter, or by 0.04 × 10²¹ V/m² where it is small.", "We haven't compared a gradient at Pt1 and Pt2 with measurement, so the known error doesn't cover it."]}, "run_times": {"this_property": ["r²SCAN single point with electric field gradients (6 atoms, 4,500 k-points): 76 s on 16 vCPUs (Intel Xeon).", "r²SCAN single point with electric field gradients on a coarser k-mesh as a check (6 atoms, 2,160 k-points): 68 s on 4 vCPUs (Intel Xeon).", "r²SCAN single point (6 atoms, 972 k-points): 39 s on 4 vCPUs (AMD EPYC).", "Together these used 27 vCPU-minutes."]}}